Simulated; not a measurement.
{"material": "amorphous SiO₂/largely crystalline HfO₂ with an oxide layer of 50% W and 50% Zr, at 10.9×10¹⁴ cations/cm²", "family": "thinner and thicker dipole layers between amorphous silica and largely crystalline hafnia", "design": {"dopant": "Zr", "codopant": "W", "share": 50, "cations": 12}, "added_cations_1e14_per_cm2": {"W": 5.44, "Zr": 5.44}, "method": "Learned potentials made this structure. NEP89 quenched the two films, and PET-MAD relaxed them, and then, with every mass set to 25 u, melted the middle of the stack at 5000 K, held it at 3200 K for 4.5 ps, cooled it to 1400 K in 9 ps and then to 100 K, and relaxed it. r²SCAN at 500 eV (PAW, Γ point, dipole correction) then relaxed it for up to 12 steps, towards 0.12 eV/Å. Atoms tagged 0 stayed where the potentials put them, and those tagged 2 moved as one body. The undoped stacks' and crystalline oxides' values were calculated beforehand in the DFT code, with the same PAW files. A threshold shift is the vacuum step of a blank, which is the same stack with a layer of HfO₂, less this stack's. The blank's layer has as many cations as this one. What HSE06 adds to the blank is taken from a blank with eight. No cell was tested for whether bonds still join the silica to the hafnia.", "check_against_measurements": "At this dose the method failed its check. With La, Al and Y, mean shifts from the blank were 0.37 V off, where predicting no shift gives 0.29, though the three came out in the measured order. From the stack with no layer, which wasn't the check's zero, they were 0.20 V off. The measured values were interpolated or scaled from other doses, and the other elements and quantities are unchecked at this one. No measured shift was compared for W. No measured shift was compared for Zr.", "limits": "There is no silicon channel, gate metal or fixed charge, and the layer was put at the interface by hand. The potentials have no explicit long-range electrostatics. PET-MAD's energies favour large dipoles more than r²SCAN's do, so it probably exaggerates differences between layers. The slab's free faces can set its gap. The melt's height is fixed by an assumed volume for each oxide, which the added thickness mostly repeats.", "note": "This is one small glass. Its step scatters from glass to glass by 0.6 to 1.2 V, depending on the layer, so only the mean of many is a prediction. A state's shares are as the DFT code divides it among the atoms, and another division would give other shares.", "zero_of_the_shifts": "The blank only adds HfO₂ to HfO₂, which should shift nothing, yet its vacuum step lies 0.41 ± 0.05 V from that of the stack with no layer, for an unknown cause. So the zero of these shifts is unsure by about that much, and those from the blank were mostly more negative than the measured ones. This layer's mean shift is negative from the blank and positive from the stack with no layer, so the calculation doesn't show which way it moves a threshold.", "threshold_shift_of_all_cells_V": {"mean": -0.16, "standard_error": 0.068, "cells": 128, "mean_from_the_stack_with_no_layer": 0.25}, "r2SCAN": {"vacuum_step_hafnia_less_silica_eV": -1.875, "slab_gap_eV": 2.674, "highest_filled_state_shares": {"Si": 0.04, "O": 0.96, "Hf": 0.0, "W": 0.0, "Zr": 0.0}, "lowest_empty_state_shares": {"Si": 0.0, "O": 0.36, "Hf": 0.03, "W": 0.57, "Zr": 0.03}, "threshold_shift_V": -0.118, "largest_force_left_eV_per_angstrom": 0.104, "dopants": {"W": {"effective_coordination_number": 4.93, "oxygen_bond_angstrom": 1.862, "share_of_its_oxygens_on_Si": 0.07, "share_of_its_oxygens_on_Hf": 0.43}, "Zr": {"effective_coordination_number": 5.44, "oxygen_bond_angstrom": 2.082, "share_of_its_oxygens_on_Si": 0.13, "share_of_its_oxygens_on_Hf": 0.43}}, "Si_O_Si_bridges": 45, "oxygens_on_one_Si": 6, "O_O_bonds": 0}, "structure_from_the_learned_potentials": {"cell_angstrom": [10.5, 10.5, 32.0], "elements": "Si Si Si O O Si O Si O O O O O Si O Si O Si O O O Si O O Si O O O O O Si Si Si O Si Si O Si O O O O Si O Si O O O O O Si Si O O O Si Si O O O Si O O Si O O O O O O O O O O Hf O Hf Hf Hf O O Hf O O O O O O Hf Hf O Hf Hf O O Hf Hf O O Hf Hf Hf O O O Hf O Hf O Hf Hf O O O O O Hf O O Hf O O O O O O O O O O Hf O O O O O Hf O O Hf O O O Hf W O O Zr O O O Zr O W W Zr O O O O O O O O Zr O O O O W W Zr O O O O Zr O W O O O O O O O", "tags": "011111111000010101011101111100100011001111100111110000000001000010010111211122221121122112212122121221212111221211121122111121211211222121222221111111111111111111111111111111111111111111", "positions_angstrom": [[6.223, 4.49, 6.752], [5.861, 4.258, 9.814], [8.334, 2.618, 10.701], [3.404, 4.378, 13.727], [1.452, 8.831, 14.09], [2.892, 5.073, 9.952], [1.411, 4.752, 9.24], [2.037, 7.766, 13.025], [10.163, 7.102, 16.216], [4.187, 0.811, 6.101], [7.568, 8.087, 6.203], [6.368, 3.982, 8.28], [7.666, 4.291, 6.004], [4.759, 8.501, 12.342], [9.73, 7.758, 7.684], [3.634, 2.832, 14.143], [4.166, 2.169, 8.295], [7.065, 9.945, 12.762], [9.373, 4.705, 7.938], [8.784, 1.861, 12.071], [3.296, 1.911, 12.829], [3.542, 0.723, 11.768], [4.89, 8.663, 6.556], [1.587, 8.257, 11.53], [9.663, 0.55, 12.571], [6.123, 5.823, 10.201], [10.372, 10.315, 11.282], [6.985, 10.308, 11.142], [3.679, 10.112, 8.395], [10.27, 10.38, 7.412], [7.441, 0.096, 9.578], [9.988, 9.17, 8.426], [6.169, 7.696, 7.012], [6.127, 0.39, 8.577], [5.26, 7.087, 9.669], [1.986, 4.867, 13.041], [9.416, 6.224, 5.654], [9.2, 7.764, 6.149], [9.589, 3.592, 10.295], [2.378, 5.083, 11.489], [4.129, 9.974, 12.58], [0.876, 3.808, 13.603], [1.189, 9.565, 10.655], [8.571, 9.499, 9.103], [10.389, 3.931, 8.951], [4.936, 8.221, 10.761], [8.239, 1.508, 9.538], [6.887, 3.393, 10.772], [3.719, 6.437, 9.356], [8.635, 9.907, 13.129], [9.216, 4.729, 6.308], [3.746, 9.859, 6.775], [6.428, 7.874, 8.635], [5.076, 3.48, 6.146], [2.205, 9.547, 6.234], [0.645, 10.102, 6.078], [0.906, 2.618, 6.409], [0.977, 9.071, 9.046], [0.717, 1.18, 5.606], [4.231, 4.064, 10.001], [3.995, 2.358, 6.675], [5.842, 6.102, 6.714], [2.51, 2.918, 6.283], [4.596, 0.791, 9.058], [4.598, 1.139, 10.62], [0.59, 2.769, 8.029], [10.373, 3.712, 5.732], [2.29, 0.233, 10.868], [10.183, 8.895, 5.383], [7.921, 1.255, 15.826], [6.262, 8.535, 12.95], [3.664, 7.528, 13.008], [9.792, 4.594, 24.794], [3.15, 1.855, 18.059], [8.057, 4.719, 21.324], [1.382, 0.174, 19.214], [1.044, 0.459, 25.088], [6.292, 8.368, 26.184], [2.788, 3.121, 26.187], [6.292, 9.842, 24.795], [6.332, 3.516, 21.08], [9.762, 2.113, 22.455], [6.292, 1.869, 24.602], [2.86, 4.196, 21.342], [8.309, 1.791, 18.658], [4.54, 1.824, 26.56], [1.042, 1.83, 26.56], [4.735, 0.695, 22.924], [6.338, 2.031, 22.519], [9.792, 3.123, 26.187], [2.794, 9.844, 24.801], [9.889, 7.401, 22.488], [6.289, 3.12, 26.186], [6.352, 5.911, 21.042], [1.042, 7.078, 26.56], [9.795, 8.372, 26.189], [4.522, 10.074, 21.188], [2.792, 1.872, 24.601], [4.584, 8.521, 22.562], [4.542, 0.458, 25.086], [4.54, 5.706, 25.08], [8.232, 9.932, 21.039], [6.295, 7.118, 24.598], [4.54, 5.91, 22.96], [8.038, 1.825, 26.558], [1.081, 10.072, 21.306], [4.608, 3.287, 22.619], [2.749, 2.354, 22.55], [8.043, 7.075, 26.553], [1.041, 5.711, 25.084], [6.271, 7.35, 22.484], [1.038, 4.272, 26.613], [8.085, 3.246, 22.767], [9.83, 0.769, 20.982], [2.086, 8.607, 17.87], [4.541, 4.266, 26.608], [9.735, 3.4, 18.382], [6.191, 1.033, 20.645], [9.798, 1.874, 24.603], [2.793, 8.37, 26.187], [2.895, 0.944, 21.163], [4.298, 9.922, 18.867], [4.117, 4.584, 16.47], [7.973, 0.668, 22.809], [8.04, 4.267, 26.609], [7.995, 8.465, 22.472], [9.794, 9.844, 24.8], [10.058, 1.751, 17.024], [1.083, 5.965, 22.951], [6.291, 4.591, 24.795], [2.758, 7.272, 22.394], [1.156, 8.553, 22.746], [4.544, 7.073, 26.553], [2.791, 7.121, 24.6], [9.803, 7.124, 24.601], [1.02, 0.787, 22.958], [8.041, 5.706, 25.082], [9.938, 8.81, 20.943], [2.789, 4.594, 24.798], [8.042, 0.456, 25.087], [4.544, 9.514, 26.612], [8.041, 9.516, 26.612], [1.044, 9.52, 26.617], [0.841, 4.739, 21.014], [4.236, 6.391, 16.446], [6.812, 10.044, 16.944], [9.792, 9.67, 16.706], [6.346, 8.761, 18.441], [5.119, 2.516, 14.709], [2.6, 5.763, 18.092], [5.903, 2.118, 17.246], [2.489, 3.803, 17.61], [2.822, 7.25, 15.765], [9.045, 6.195, 17.284], [4.693, 4.7, 21.158], [6.454, 2.702, 19.088], [1.152, 3.631, 19.242], [5.572, 6.723, 15.439], [2.815, 8.862, 20.835], [1.433, 6.331, 13.467], [8.653, 4.6, 16.64], [9.647, 5.962, 21.13], [9.635, 3.445, 20.7], [0.079, 1.048, 13.799], [1.13, 8.628, 16.02], [4.645, 4.009, 19.445], [6.256, 8.86, 20.527], [10.037, 5.644, 18.622], [4.516, 0.112, 16.026], [5.9, 1.082, 15.644], [2.688, 0.12, 18.035], [2.855, 7.321, 19.224], [1.833, 0.082, 16.416], [1.59, 6.63, 20.617], [6.388, 0.405, 13.912], [0.928, 3.286, 22.528], [0.615, 2.484, 15.091], [7.978, 5.985, 23.005], [8.646, 0.404, 17.291], [8.158, 9.804, 18.934], [4.789, 7.334, 18.012], [7.648, 7.22, 17.854], [4.032, 6.407, 20.68], [2.579, 2.487, 15.354], [7.784, 4.199, 19.124], [0.728, 3.864, 16.714]]}, "structure_after_r2SCAN": {"cell_angstrom": [10.5, 10.5, 32.0], "elements": "Si Si Si O O Si O Si O O O O O Si O Si O Si O O O Si O O Si O O O O O Si Si Si O Si Si O Si O O O O Si O Si O O O O O Si Si O O O Si Si O O O Si O O Si O O O O O O O O O O Hf O Hf Hf Hf O O Hf O O O O O O Hf Hf O Hf Hf O O Hf Hf O O Hf Hf Hf O O O Hf O Hf O Hf Hf O O O O O Hf O O Hf O O O O O O O O O O Hf O O O O O Hf O O Hf O O O Hf W O O Zr O O O Zr O W W Zr O O O O O O O O Zr O O O O W W Zr O O O O Zr O W O O O O O O O", "tags": "011111111000010101011101111100100011001111100111110000000001000010010111211122221121122112212122121221212111221211121122111121211211222121222221111111111111111111111111111111111111111111", "positions_angstrom": [[6.223, 4.49, 6.752], [5.86, 4.272, 9.808], [8.336, 2.626, 10.674], [3.582, 4.473, 13.462], [1.629, 8.934, 13.836], [2.901, 5.105, 9.847], [1.416, 4.761, 9.168], [2.133, 7.734, 12.871], [10.438, 7.324, 15.916], [4.187, 0.811, 6.101], [7.568, 8.087, 6.203], [6.368, 3.982, 8.28], [7.666, 4.291, 6.004], [4.822, 8.5, 12.237], [9.73, 7.758, 7.684], [3.853, 2.965, 13.949], [4.166, 2.169, 8.295], [7.149, 9.898, 12.654], [9.373, 4.705, 7.938], [8.796, 1.839, 12.026], [3.344, 1.906, 12.808], [3.575, 0.697, 11.762], [4.89, 8.663, 6.556], [1.619, 8.181, 11.396], [9.707, 0.546, 12.498], [6.106, 5.838, 10.206], [10.388, 10.292, 11.218], [7.023, 10.33, 11.086], [3.679, 10.112, 8.395], [10.27, 10.38, 7.412], [7.461, 0.12, 9.528], [9.988, 9.17, 8.426], [6.169, 7.696, 7.012], [6.127, 0.39, 8.577], [5.262, 7.094, 9.621], [2.083, 4.907, 12.91], [9.416, 6.224, 5.654], [9.2, 7.764, 6.149], [9.599, 3.601, 10.299], [2.37, 5.212, 11.366], [4.188, 9.955, 12.568], [1.066, 3.763, 13.44], [1.212, 9.545, 10.623], [8.571, 9.499, 9.103], [10.389, 3.931, 8.951], [4.923, 8.282, 10.648], [8.248, 1.54, 9.487], [6.89, 3.4, 10.762], [3.744, 6.447, 9.246], [8.702, 9.888, 13.079], [9.216, 4.729, 6.308], [3.746, 9.859, 6.775], [6.428, 7.874, 8.635], [5.076, 3.48, 6.146], [2.205, 9.547, 6.234], [0.645, 10.102, 6.078], [0.906, 2.618, 6.409], [0.977, 9.071, 9.046], [0.717, 1.18, 5.606], [4.226, 4.083, 9.971], [3.995, 2.358, 6.675], [5.842, 6.102, 6.714], [2.51, 2.918, 6.283], [4.596, 0.791, 9.058], [4.615, 1.138, 10.616], [0.59, 2.769, 8.029], [10.373, 3.712, 5.732], [2.308, 0.208, 10.897], [10.183, 8.895, 5.383], [8.1, 1.425, 15.505], [6.338, 8.498, 12.811], [3.749, 7.467, 12.832], [10.189, 4.797, 24.383], [3.503, 2.09, 17.78], [8.431, 4.933, 20.934], [1.829, 0.349, 18.843], [1.44, 0.662, 24.676], [6.689, 8.57, 25.773], [3.185, 3.324, 25.775], [6.689, 10.044, 24.384], [6.688, 3.751, 20.724], [10.144, 2.315, 22.044], [6.688, 2.072, 24.19], [3.234, 4.428, 20.965], [8.577, 1.984, 18.302], [4.937, 2.027, 26.148], [1.439, 2.032, 26.148], [5.127, 0.897, 22.535], [6.713, 2.236, 22.127], [10.188, 3.326, 25.775], [3.19, 10.047, 24.389], [10.292, 7.611, 22.081], [6.686, 3.322, 25.775], [6.727, 6.132, 20.613], [1.439, 7.28, 26.149], [10.192, 8.574, 25.777], [4.885, 10.271, 20.815], [3.189, 2.074, 24.19], [4.947, 8.719, 22.195], [4.938, 0.66, 24.675], [4.936, 5.908, 24.668], [8.623, 10.126, 20.663], [6.692, 7.32, 24.186], [4.947, 6.107, 22.548], [8.434, 2.027, 26.146], [1.467, 10.279, 20.889], [4.976, 3.495, 22.238], [3.115, 2.566, 22.154], [8.44, 7.277, 26.142], [1.438, 5.913, 24.672], [6.656, 7.571, 22.065], [1.435, 4.474, 26.202], [8.467, 3.444, 22.366], [10.21, 0.967, 20.565], [2.529, 8.857, 17.458], [4.937, 4.468, 26.196], [10.064, 3.592, 18.039], [6.542, 1.257, 20.26], [10.195, 2.076, 24.191], [3.189, 8.572, 25.775], [3.287, 1.16, 20.783], [4.691, 10.114, 18.542], [4.45, 4.787, 16.115], [8.363, 0.871, 22.401], [8.437, 4.47, 26.197], [8.403, 8.665, 22.083], [10.191, 10.047, 24.388], [10.286, 1.907, 16.701], [1.481, 6.175, 22.551], [6.688, 4.794, 24.383], [3.14, 7.481, 21.993], [1.539, 8.766, 22.338], [4.94, 7.275, 26.142], [3.187, 7.324, 24.188], [10.199, 7.326, 24.189], [1.407, 1.001, 22.543], [8.437, 5.909, 24.67], [10.322, 9.008, 20.523], [3.185, 4.796, 24.386], [8.438, 0.658, 24.675], [4.941, 9.717, 26.2], [8.437, 9.719, 26.201], [1.441, 9.722, 26.205], [1.216, 4.942, 20.607], [4.537, 6.595, 16.079], [7.028, 10.205, 16.629], [10.029, 9.873, 16.374], [6.611, 8.92, 18.13], [5.378, 2.636, 14.394], [2.89, 5.971, 17.701], [6.153, 2.334, 16.93], [2.802, 4.0, 17.211], [3.104, 7.437, 15.432], [9.303, 6.371, 16.929], [5.06, 4.923, 20.784], [6.765, 2.932, 18.746], [1.509, 3.817, 18.876], [5.86, 6.946, 15.061], [3.19, 9.059, 20.447], [1.514, 6.341, 13.419], [8.897, 4.821, 16.22], [10.03, 6.153, 20.755], [9.994, 3.641, 20.302], [0.201, 1.036, 13.666], [1.377, 8.854, 15.753], [5.005, 4.266, 19.067], [6.625, 9.043, 20.216], [10.318, 5.797, 18.25], [4.648, 0.342, 15.937], [6.09, 1.228, 15.415], [3.105, 0.356, 17.61], [3.19, 7.521, 18.836], [2.037, 0.372, 16.08], [1.93, 6.842, 20.222], [6.451, 0.369, 13.781], [1.296, 3.497, 22.126], [0.922, 2.413, 14.922], [8.341, 6.19, 22.593], [8.865, 0.58, 16.964], [8.444, 9.99, 18.571], [5.103, 7.512, 17.65], [7.914, 7.396, 17.524], [4.391, 6.644, 20.292], [2.905, 2.727, 15.26], [8.12, 4.406, 18.751], [0.975, 3.983, 16.411]]}, "run_times": ["melt and quench of 2 cells with the learned potential PET-MAD, 64 runs (186 atoms): 4,592 to 6,851 s each on 4 vCPUs (AMD EPYC).", "r²SCAN relaxation, 128 runs (186 atoms): 148 to 1,033 s each on 16 vCPUs (AMD EPYC, Intel Xeon).", "HSE06 single point, 4 runs (186 atoms): 611 to 1,264 s each on 16 vCPUs (AMD EPYC, Intel Xeon)."]}